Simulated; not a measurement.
{"formula": "C10H14GeN6O4", "space_group": "C2/c", "property": "spin–orbit splittings at the band edges", "method": {"name": "r²SCAN with spin–orbit coupling", "program": "dft", "known_error": "In our tests on 11 semiconductors with no atom heavier than tellurium, r²SCAN's split-off energies were typically 5% under the measured ones (in Carrier and Wei, arXiv:cond-mat/0403409), while its gaps are usually too narrow, and its spin splittings have had only one test against measurement (Sakano et al., arXiv:1205.3005)."}, "notes": ["The bands, and so the gap, were made self-consistent with spin–orbit coupling, with no atom moved.", "The crystal has an inversion, which with time reversal keeps every level twofold, so no band's spins are split.", "Coordinates of k are in the reciprocal axes of the conventional cell.", "The remaining notes are on the crystal's structure and ground state.", "r²SCAN makes azides too stable beside N₂. So an azide can seem stable though the real one would release energy by giving off N₂.", "In a crystal of molecules, the gap in r²SCAN+rVV10 was typically 35 to 45% narrower than by G₀W₀ in our tests."], "structure": {"cell": {"a": 9.277, "b": 12.392, "c": 12.044, "beta": 92.37}, "sites": [["Ge", "4e", 0, 0.2248, 0.25], ["C", "8f", 0.0916, 0.3398, 0.6048], ["C", "8f", 0.1599, 0.0485, 0.1631], ["C", "8f", 0.1616, 0.0435, 0.5841], ["C", "8f", 0.2203, 0.3524, 0.6815], ["C", "8f", 0.2297, 0.4382, 0.7559], ["O", "8f", 0.0515, 0.1127, 0.1496], ["O", "8f", 0.1838, 0.2227, 0.3258], ["N", "8f", 0.0592, 0.3344, 0.147], ["N", "8f", 0.1839, 0.3311, 0.1216], ["N", "8f", 0.1991, 0.1668, 0.9043], ["H", "8f", 0.0141, 0.2857, 0.6425], ["H", "8f", 0.0378, 0.4168, 0.5891], ["H", "8f", 0.0616, 0.0896, 0.5898], ["H", "8f", 0.1208, 0.3027, 0.5269], ["H", "8f", 0.1433, 0.4969, 0.7527], ["H", "8f", 0.1614, 0.0122, 0.4992], ["H", "8f", 0.254, 0.0959, 0.6002]], "relaxed_in": "r²SCAN+rVV10", "starting_structure": "a measured one from the Crystallography Open Database"}, "values": {"r²SCAN_gap_without_the_coupling_eV": 3.09, "r²SCAN_gap_with_the_coupling_eV": 3.09, "valence_top_at": "zone-boundary point k = (0, 1, 0)", "conduction_bottom_at": "near k = (0.42, 0, 0.08)", "valence_spin_splitting_meV": 0, "valence_spin_splitting_coefficient_α_eV_Å": 0, "conduction_spin_splitting_meV": 0, "conduction_spin_splitting_coefficient_α_eV_Å": 0}, "ground_state": {"method": "r²SCAN+rVV10", "program": "dft", "energy_above_hull_meV_per_atom": 299, "magnetic_order": "none"}, "notes_on_the_results": {"notes": ["Without the coupling, neither edge is a threefold level that lies clear of the other bands, so no split-off energy is given."]}, "run_times": {"this_property": ["r²SCAN single point, 2 runs (70 atoms): 8 s (18 k-points) and 13 s (63 k-points) on 16 vCPUs (AMD EPYC).", "r²SCAN single point with band energies, 3 runs (70 atoms, 18 k-points): from 10 s (bands at 15 k-points) to 51 s (bands at 40 k-points) on 16 vCPUs, summing to 87 s.", "r²SCAN+SOC single point with band energies (70 atoms, 18 k-points, with a search for the band edges over many further k-points): 30 s on 16 vCPUs (AMD EPYC).", "Together these used 37 vCPU-minutes."]}}